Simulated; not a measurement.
{"formula": "In6Se3S2", "space_group": "R-3m", "property": "phonon spectrum", "method": {"name": "harmonic phonons by finite displacements in r²SCAN+rVV10", "program": "The DFT code for the forces and phonopy 4.13 for the interpolation, with our own scripts for the force constants and sums", "known_error": "In our tests on crystals that r²SCAN makes metals without moments, the entropy at 298 K was typically 2% from the measured one and at worst 13% too low (13 crystals), the highest optical frequency at Γ, without any longitudinal shift, typically 4% and at worst 14% (14), and the zone's boundary wasn't tested."}, "notes": ["The force constants are from frozen waves at 4 distinct wavevectors, on a superlattice that is at least 7 Å across. The softest waves were calculated again with more k-points.", "The electrons are smeared by 0.15 eV, which weakens any anomaly that comes from the Fermi surface.", "On a superlattice under 10 Å across the displacements may be off by 5% or more, since it has few of the long waves on which they rest.", "The sums over the modes are given whether or not the crystal survives to each temperature, and leave out anharmonicity, thermal expansion and the electrons' part.", "The k-points can move a metal's low modes far: in our tests a denser mesh raised one by half in one metal, and made a large imaginary one real in another.", "An instability that the Fermi surface causes between the calculated wavevectors could be missed, as could a weak one to a uniform strain.", "The Debye temperature is that of a Debye spectrum with the same mean frequency, and can lie far from the usual one, which rests on the sound waves.", "The dispersion's lines are in the reciprocal axes of the conventional cell, and run from Γ up to the wave that doubles the primitive cell. A point with * is interpolated, which is least sure for the lowest branches, and can make a real mode imaginary. On a superlattice under 10 Å across, a low mode with * can be off by half or more, as one was in our test of HfVGe.", "Wavevectors q are in the reciprocal axes of the conventional cell."], "structure": {"cell": {"a": 3.988, "c": 60.219}, "sites": [["In", "6c", 0, 0, 0.093], ["In", "6c", 0, 0, 0.1841], ["In", "6c", 0, 0, 0.3625], ["Se", "3a", 0, 0, 0], ["Se", "6c", 0, 0, 0.2799], ["S", "6c", 0, 0, 0.4582]], "relaxed_in": "r²SCAN+rVV10", "starting_structure": "a calculated one from the Alexandria database"}, "values": {"has_imaginary_modes": false, "highest_frequency_cm-1": 210, "optical_frequencies_at_gamma_cm-1": [25, 25, 31, 34, 34, 48, 48, 51, 51, 62, 72, 72, 84, 86, 96, 96, 123, 133, 133, 138, 139, 139, 144, 144, 155, 155, 157, 173, 200, 210], "frequencies_at_zone_boundary_cm-1": {"q = (0, 0, 3/2)": [15, 15, 16, 16, 22, 23, 37, 37, 48, 48, 50, 50, 63, 73, 73, 83, 84, 96, 96, 122, 135, 135, 136, 136, 136, 145, 145, 155, 155, 163, 164, 202, 210], "q = (1/2, 0, 1/2)": [43, 44, 47, 47, 54, 56, 59, 60, 63, 69, 74, 77, 80, 86, 93, 108, 110, 111, 115, 125, 136, 147, 147, 150, 152, 159, 164, 169, 172, 179, 180, 198, 209], "q = (0, 1/2, 1)": [45, 45, 46, 46, 54, 56, 58, 60, 63, 69, 74, 76, 84, 86, 90, 108, 111, 111, 115, 124, 135, 145, 149, 150, 155, 157, 164, 167, 172, 177, 183, 197, 209]}, "dispersion_cm-1": {"(ζ, 0, 0)": {"ζ = 0": [0, 0, 0, 25, 25, 31, 34, 34, 49, 49, 51, 51, 62, 72, 72, 84, 86, 96, 96, 123, 133, 133, 138, 139, 139, 144, 144, 155, 155, 157, 173, 200, 210], "ζ = 3/4*": [30, 39, 41, 43, 46, 46, 49, 54, 55, 59, 68, 73, 78, 82, 84, 92, 100, 105, 114, 120, 133, 143, 145, 151, 156, 156, 157, 159, 161, 172, 179, 181, 189], "ζ = 3/2": [45, 45, 46, 46, 54, 56, 58, 60, 63, 69, 74, 76, 84, 86, 90, 108, 111, 111, 115, 124, 135, 145, 149, 150, 155, 157, 164, 167, 172, 177, 183, 197, 209]}, "(ζ, ζ, 0)": {"ζ = 0": [0, 0, 0, 25, 25, 31, 34, 34, 49, 49, 51, 51, 62, 72, 72, 84, 86, 96, 96, 123, 133, 133, 138, 139, 139, 144, 144, 155, 155, 157, 173, 200, 210], "ζ = 1/3*": [39, 40, 50, 56, 57, 57, 62, 62, 72, 72, 83, 89, 91, 91, 106, 107, 108, 108, 126, 127, 127, 152, 152, 156, 160, 162, 162, 166, 168, 183, 183, 194, 194], "ζ = 1/2": [45, 45, 46, 46, 54, 56, 58, 60, 63, 69, 74, 76, 84, 86, 90, 108, 111, 111, 115, 124, 135, 145, 149, 150, 155, 157, 164, 167, 172, 177, 183, 197, 209]}, "(0, 0, ζ)": {"ζ = 0": [0, 0, 0, 25, 25, 31, 34, 34, 49, 49, 51, 51, 62, 72, 72, 84, 86, 96, 96, 123, 133, 133, 138, 139, 139, 144, 144, 155, 155, 157, 173, 200, 210], "ζ = 3/4*": [8, 8, 12, 22, 22, 29, 36, 36, 48, 48, 51, 51, 63, 73, 73, 84, 85, 96, 96, 123, 134, 134, 137, 138, 138, 144, 144, 155, 155, 158, 170, 201, 210], "ζ = 3/2": [15, 15, 16, 16, 22, 23, 37, 37, 48, 48, 50, 50, 63, 73, 73, 83, 84, 96, 96, 122, 135, 135, 136, 136, 136, 145, 145, 155, 155, 163, 164, 202, 210]}}, "density_of_states": {"bin_width_cm-1": 20, "percent_of_modes": [0, 3, 20, 14, 9, 11, 6, 16, 12, 6, 1]}, "mean_frequency_cm-1": 108, "mean_frequency_by_element_cm-1": {"In": 83, "Se": 121, "S": 164}, "debye_temperature_of_the_mean_frequency_K": 208, "widest_gap_cm-1": 0, "zero_point_energy_meV_per_atom": 20.1, "vibrational_free_energy_meV_per_atom": {"50 K": 19, "100 K": 11, "200 K": -18, "298 K": -59, "600 K": -228, "1000 K": -513}, "vibrational_entropy_J_per_K_mol_atoms": {"50 K": 8.3, "100 K": 19.8, "200 K": 35.1, "298 K": 44.6, "600 K": 61.8, "1000 K": 74.5}, "isochoric_heat_capacity_J_per_K_mol_atoms": {"50 K": 12.6, "100 K": 20.0, "200 K": 23.5, "298 K": 24.3, "600 K": 24.8, "1000 K": 24.9}, "isochoric_specific_heat_at_298_K_J_per_g_K": 0.27, "mean_on_site_force_constant_N_per_m": {"In": 58, "Se": 75, "S": 53}, "rms_displacement_along_one_axis_at_298_K_Å": {"In": 0.136, "Se": 0.109, "S": 0.127}, "rms_displacement_along_one_axis_at_0_K_Å": {"In": 0.047, "Se": 0.046, "S": 0.06}, "rms_displacement_by_axis_at_298_K_Å": {"In": {"c": 0.147, "perpendicular to c": 0.131}, "Se": {"c": 0.115, "perpendicular to c": 0.105}, "S": {"c": 0.149, "perpendicular to c": 0.115}}}, "ground_state": {"method": "r²SCAN+rVV10", "program": "dft", "energy_above_hull_meV_per_atom": 82, "magnetic_order": "none"}, "notes_on_the_results": {"notes": ["The zone's boundary is listed only where a wave doubles the cell. The softest mode there has 87% of its kinetic energy on In and 11% on S, and moves the atoms mostly perpendicular to c.", "The spectrum has no gap wider than 6 cm⁻¹."]}, "run_times": {"this_property": ["r²SCAN+rVV10 single point, 50 runs: from 16 s (11 atoms, 392 k-points) to 7.5 min (22 atoms, 676 k-points) on 16 vCPUs (AMD EPYC), summing to 91 min.", "phonopy, phonon spectrum and thermal properties from given force constants (11 atoms): 2 s on 4 vCPUs (AMD EPYC).", "phonopy, phonon density of states from given force constants (11 atoms): 1 s on 4 vCPUs (AMD EPYC).", "phonopy, phonon dispersion from given force constants (11 atoms): 1 s on 4 vCPUs (AMD EPYC).", "Together these used 24 vCPU-hours."]}}